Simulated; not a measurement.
{"material": "amorphous Ta₀.₆Sm₀.₄O₂.₁ on GaN", "family": "amorphous insulators on GaN and silicon carbide", "design": {"channel": "GaN", "host": "Ta", "guest": "Sm", "share": 0.4, "nitrogen": 0}, "what": "one periodic stack of amorphous Ta₀.₆Sm₀.₄O₂.₁ and GaN(0001), with two interfaces", "formula": "Ga120Sm13Ta19H18N120O76", "method": "Quenched from the melt with the learned potential PET-MAD, and partly relaxed in r²SCAN (our DFT code) with the channel's inner planes held. The barriers use this stack's line-up, HSE06 edges for the channel, and dielectric-dependent PBE0 edges for the vibrating glass. The channel is two mirrored halves, whose backs are capped with hydrogen and face each other across a gap.", "check_against_measurements": {"summary": "Barriers for holes were compared with 18 photoemission values from three groups, mostly of simple oxides on GaN. A change of insulator within one group's values was 0.63 eV off, against 1.03 eV for predicting no change, but among the metal oxides alone it was hardly better than predicting no change. Barriers for electrons failed the same check (1.6 eV off, no better than no change), and oxynitrides, the interface's own dipole and the other properties are unchecked.", "properties": {"barrier for holes": {"bar": "missed, with an error in a change of 0.63 eV, where 0.5 was allowed and predicting no change gives 1.03", "least_change_taken_as_resolved": "0.65 eV"}}, "failed": {"barrier for electrons": "an error in a change of 1.63 eV, against a bar of 0.50 and 1.60 for predicting no change"}}, "known_limit": "Against 12 measured cases on GaN and SiC, ten of this method's conduction edges were within about 0.8 eV, as often high as low. MgO's was about 3 eV too low, and that of an oxide of Al and Ti 1.5 eV too high. So a change in the barrier for electrons between insulators was no better than predicting none. Where our DFT code holds a lanthanide's 4f shell in the core, it uses pslibrary's PAW files with an added f projector. That projector was set by agreement with VASP, so a repeat in VASP isn't wholly independent.", "caveats": ["The learned potential treated Sm as Y. DFT has Sm with its 4f shell in the core, so the edges leave out any 4f levels.", "By our own rule, a cell is partly crystallised if its cations' strongest Bragg peak is over half a perfect crystal's. Glassy ones have 0.15 to 0.4 of it, and some lie between.", "The hybrid's gaps of these glasses can miss those of real films by about 2 eV either way. Silica's is 9.9 eV against a measured 8.9 (Afanas'ev and Stesmans, 2000), and MgO's barriers on GaN are 2.3 eV for holes and 0.1 for electrons, against a measured 1.2 and 2.8 (Supardan and colleagues, 2019)."], "against_photoemission": "This very pair wasn't compared. In the check's Ta₂O₅ on GaN, the insulator's conduction edge over the channel's valence edge is 0.78 eV above one group's measured value, and the barrier for holes is 0.44 eV above one group's measured value. This design may miss by another amount.", "quench_ps": 13.8, "partly_crystallised": false, "strongest_bragg_peak_of_the_cations": 0.3, "barriers_ev": {"electrons": 1.527, "holes": 1.092}, "r2scan_gap_at_one_k_point_ev": 2.43, "largest_force_left_ev_angstrom": 0.202, "structure_from_learned_potential": {"lattice_angstrom": [[9.567, 5.524, 0.0], [-9.567, 5.524, 0.0], [0.0, 0.0, 44.203]], "sites_fractional": [["Ga", 0.0004, 0.4939, 0.6343], ["Ga", 0.1658, 0.8355, 0.6348], ["Ga", 0.9942, 0.9941, 0.6351], ["Ga", 0.1676, 0.3309, 0.633], ["Ga", 0.3331, 0.6655, 0.6339], ["Ga", 0.3382, 0.1675, 0.6351], ["Ga", 0.5022, 0.5018, 0.6338], ["Ga", 0.6687, 0.8322, 0.6324], ["Ga", 0.4998, 0.0043, 0.6334], ["Ga", 0.6701, 0.3382, 0.6397], ["Ga", 0.8353, 0.669, 0.6347], ["Ga", 0.8328, 0.1666, 0.6353], ["N", 0.1659, 0.6651, 0.6203], ["N", 0.3336, 0.0013, 0.6195], ["N", 0.1666, 0.1613, 0.6214], ["N", 0.334, 0.4994, 0.6193], ["N", 0.5004, 0.8354, 0.6207], ["N", 0.5054, 0.3352, 0.6215], ["N", 0.6673, 0.6653, 0.6191], ["N", 0.833, 0.0017, 0.6197], ["N", 0.6681, 0.1733, 0.6214], ["N", 0.833, 0.4988, 0.6222], ["N", 0.9985, 0.833, 0.6193], ["N", 0.0009, 0.3291, 0.6193], ["Ga", 0.1664, 0.6665, 0.5763], ["Ga", 0.333, 1.0, 0.5758], ["Ga", 0.1666, 0.1653, 0.5765], ["Ga", 0.3335, 0.5, 0.5756], ["Ga", 0.4998, 0.8337, 0.576], ["Ga", 0.5015, 0.3334, 0.5767], ["Ga", 0.6669, 0.6662, 0.5755], ["Ga", 0.834, 0.001, 0.5758], ["Ga", 0.6674, 0.1688, 0.5768], ["Ga", 0.8325, 0.4992, 0.577], ["Ga", 0.9997, 0.8333, 0.5759], ["Ga", 0.9999, 0.3327, 0.5757], ["N", 0.0, 0.5, 0.5615], ["N", 0.1667, 0.8333, 0.5615], ["N", 0.0, 0.0, 0.5615], ["N", 0.1667, 0.3333, 0.5615], ["N", 0.3333, 0.6667, 0.5615], ["N", 0.3333, 0.1667, 0.5615], ["N", 0.5, 0.5, 0.5615], ["N", 0.6667, 0.8333, 0.5615], ["N", 0.5, 0.0, 0.5615], ["N", 0.6667, 0.3333, 0.5615], ["N", 0.8333, 0.6667, 0.5615], ["N", 0.8333, 0.1667, 0.5615], ["Ga", 0.0, 0.5, 0.5172], ["Ga", 0.1667, 0.8333, 0.5172], ["Ga", 0.0, 0.0, 0.5172], ["Ga", 0.1667, 0.3333, 0.5172], ["Ga", 0.3333, 0.6667, 0.5172], ["Ga", 0.3333, 0.1667, 0.5172], ["Ga", 0.5, 0.5, 0.5172], ["Ga", 0.6667, 0.8333, 0.5172], ["Ga", 0.5, 0.0, 0.5172], ["Ga", 0.6667, 0.3333, 0.5172], ["Ga", 0.8333, 0.6667, 0.5172], ["Ga", 0.8333, 0.1667, 0.5172], ["N", 0.1667, 0.6667, 0.5028], ["N", 0.3333, 1.0, 0.5028], ["N", 0.1667, 0.1667, 0.5028], ["N", 0.3333, 0.5, 0.5028], ["N", 0.5, 0.8333, 0.5028], ["N", 0.5, 0.3333, 0.5028], ["N", 0.6667, 0.6667, 0.5028], ["N", 0.8333, 1.0, 0.5028], ["N", 0.6667, 0.1667, 0.5028], ["N", 0.8333, 0.5, 0.5028], ["N", 0.0, 0.8333, 0.5028], ["N", 1.0, 0.3333, 0.5028], ["Ga", 0.1667, 0.6667, 0.4585], ["Ga", 0.3333, 1.0, 0.4585], ["Ga", 0.1667, 0.1667, 0.4585], ["Ga", 0.3333, 0.5, 0.4585], ["Ga", 0.5, 0.8333, 0.4585], ["Ga", 0.5, 0.3333, 0.4585], ["Ga", 0.6667, 0.6667, 0.4585], ["Ga", 0.8333, 1.0, 0.4585], ["Ga", 0.6667, 0.1667, 0.4585], ["Ga", 0.8333, 0.5, 0.4585], ["Ga", 0.0, 0.8333, 0.4585], ["Ga", 1.0, 0.3333, 0.4585], ["N", 0.0, 0.5, 0.444], ["N", 0.1667, 0.8333, 0.444], ["N", 0.0, 0.0, 0.444], ["N", 0.1667, 0.3333, 0.444], ["N", 0.3333, 0.6667, 0.444], ["N", 0.3333, 0.1667, 0.444], ["N", 0.5, 0.5, 0.444], ["N", 0.6667, 0.8333, 0.444], ["N", 0.5, 0.0, 0.444], ["N", 0.6667, 0.3333, 0.444], ["N", 0.8333, 0.6667, 0.444], ["N", 0.8333, 0.1667, 0.444], ["Ga", 0.0, 0.5, 0.3997], ["Ga", 0.1667, 0.8333, 0.3997], ["Ga", 0.0, 0.0, 0.3997], ["Ga", 0.1667, 0.3333, 0.3997], ["Ga", 0.3333, 0.6667, 0.3997], ["Ga", 0.3333, 0.1667, 0.3997], ["Ga", 0.5, 0.5, 0.3997], ["Ga", 0.6667, 0.8333, 0.3997], ["Ga", 0.5, 0.0, 0.3997], ["Ga", 0.6667, 0.3333, 0.3997], ["Ga", 0.8333, 0.6667, 0.3997], ["Ga", 0.8333, 0.1667, 0.3997], ["N", 0.1667, 0.6667, 0.3852], ["N", 0.3333, 1.0, 0.3852], ["N", 0.1667, 0.1667, 0.3852], ["N", 0.3333, 0.5, 0.3852], ["N", 0.5, 0.8333, 0.3852], ["N", 0.5, 0.3333, 0.3852], ["N", 0.6667, 0.6667, 0.3852], ["N", 0.8333, 1.0, 0.3852], ["N", 0.6667, 0.1667, 0.3852], ["N", 0.8333, 0.5, 0.3852], ["N", 0.0, 0.8333, 0.3852], ["N", 1.0, 0.3333, 0.3852], ["H", 0.3333, 1.0, 0.3622], ["H", 0.1667, 0.1667, 0.3622], ["H", 0.3333, 0.5, 0.3622], ["H", 0.5, 0.8333, 0.3622], ["H", 0.6667, 0.6667, 0.3622], ["H", 0.6667, 0.1667, 0.3622], ["H", 0.8333, 0.5, 0.3622], ["H", 0.0, 0.8333, 0.3622], ["H", 1.0, 0.3333, 0.3622], ["Ga", 0.9956, 0.499, 0.9973], ["Ga", 0.1676, 0.832, 0.0019], ["Ga", 0.0026, 0.9989, 0.9995], ["Ga", 0.1673, 0.3329, 0.9986], ["Ga", 0.3356, 0.6672, 0.0014], ["Ga", 0.3346, 0.1672, 0.9993], ["Ga", 0.4995, 0.5005, 0.0012], ["Ga", 0.6703, 0.8336, 0.0015], ["Ga", 0.5016, 0.0015, 0.002], ["Ga", 0.6693, 0.3326, 0.0033], ["Ga", 0.8331, 0.6675, 0.0034], ["Ga", 0.8304, 0.1605, 0.9945], ["N", 0.1647, 0.6617, 0.0142], ["N", 0.3338, 0.0019, 0.0151], ["N", 0.1684, 0.1665, 0.0136], ["N", 0.3316, 0.499, 0.0148], ["N", 0.5031, 0.835, 0.0153], ["N", 0.5002, 0.3338, 0.0147], ["N", 0.6646, 0.6652, 0.0162], ["N", 0.8369, 0.0023, 0.0136], ["N", 0.6713, 0.1649, 0.0145], ["N", 0.8344, 0.5006, 0.0155], ["N", 0.0028, 0.8339, 0.0155], ["N", 0.9963, 0.3299, 0.0117], ["Ga", 0.1657, 0.665, 0.0585], ["Ga", 0.3335, 0.0008, 0.059], ["Ga", 0.167, 0.1668, 0.0581], ["Ga", 0.3325, 0.4994, 0.0588], ["Ga", 0.5006, 0.8336, 0.0592], ["Ga", 0.4996, 0.3333, 0.0589], ["Ga", 0.666, 0.6664, 0.0596], ["Ga", 0.8343, 0.0017, 0.058], ["Ga", 0.6686, 0.1659, 0.0587], ["Ga", 0.8345, 0.5002, 0.0593], ["Ga", 0.0008, 0.8342, 0.0593], ["Ga", 0.9987, 0.3323, 0.0569], ["N", 0.0, 0.5, 0.0732], ["N", 0.1667, 0.8333, 0.0732], ["N", 0.0, 0.0, 0.0732], ["N", 0.1667, 0.3333, 0.0732], ["N", 0.3333, 0.6667, 0.0732], ["N", 0.3333, 0.1667, 0.0732], ["N", 0.5, 0.5, 0.0732], ["N", 0.6667, 0.8333, 0.0732], ["N", 0.5, 0.0, 0.0732], ["N", 0.6667, 0.3333, 0.0732], ["N", 0.8333, 0.6667, 0.0732], ["N", 0.8333, 0.1667, 0.0732], ["Ga", 0.0, 0.5, 0.1175], ["Ga", 0.1667, 0.8333, 0.1175], ["Ga", 0.0, 0.0, 0.1175], ["Ga", 0.1667, 0.3333, 0.1175], ["Ga", 0.3333, 0.6667, 0.1175], ["Ga", 0.3333, 0.1667, 0.1175], ["Ga", 0.5, 0.5, 0.1175], ["Ga", 0.6667, 0.8333, 0.1175], ["Ga", 0.5, 0.0, 0.1175], ["Ga", 0.6667, 0.3333, 0.1175], ["Ga", 0.8333, 0.6667, 0.1175], ["Ga", 0.8333, 0.1667, 0.1175], ["N", 0.1667, 0.6667, 0.132], ["N", 0.3333, 1.0, 0.132], ["N", 0.1667, 0.1667, 0.132], ["N", 0.3333, 0.5, 0.132], ["N", 0.5, 0.8333, 0.132], ["N", 0.5, 0.3333, 0.132], ["N", 0.6667, 0.6667, 0.132], ["N", 0.8333, 1.0, 0.132], ["N", 0.6667, 0.1667, 0.132], ["N", 0.8333, 0.5, 0.132], ["N", 0.0, 0.8333, 0.132], ["N", 1.0, 0.3333, 0.132], ["Ga", 0.1667, 0.6667, 0.1763], ["Ga", 0.3333, 1.0, 0.1763], ["Ga", 0.1667, 0.1667, 0.1763], ["Ga", 0.3333, 0.5, 0.1763], ["Ga", 0.5, 0.8333, 0.1763], ["Ga", 0.5, 0.3333, 0.1763], ["Ga", 0.6667, 0.6667, 0.1763], ["Ga", 0.8333, 1.0, 0.1763], ["Ga", 0.6667, 0.1667, 0.1763], ["Ga", 0.8333, 0.5, 0.1763], ["Ga", 0.0, 0.8333, 0.1763], ["Ga", 1.0, 0.3333, 0.1763], ["N", 0.0, 0.5, 0.1907], ["N", 0.1667, 0.8333, 0.1907], ["N", 0.0, 0.0, 0.1907], ["N", 0.1667, 0.3333, 0.1907], ["N", 0.3333, 0.6667, 0.1907], ["N", 0.3333, 0.1667, 0.1907], ["N", 0.5, 0.5, 0.1907], ["N", 0.6667, 0.8333, 0.1907], ["N", 0.5, 0.0, 0.1907], ["N", 0.6667, 0.3333, 0.1907], ["N", 0.8333, 0.6667, 0.1907], ["N", 0.8333, 0.1667, 0.1907], ["Ga", 0.0, 0.5, 0.235], ["Ga", 0.1667, 0.8333, 0.235], ["Ga", 0.0, 0.0, 0.235], ["Ga", 0.1667, 0.3333, 0.235], ["Ga", 0.3333, 0.6667, 0.235], ["Ga", 0.3333, 0.1667, 0.235], ["Ga", 0.5, 0.5, 0.235], ["Ga", 0.6667, 0.8333, 0.235], ["Ga", 0.5, 0.0, 0.235], ["Ga", 0.6667, 0.3333, 0.235], ["Ga", 0.8333, 0.6667, 0.235], ["Ga", 0.8333, 0.1667, 0.235], ["N", 0.1667, 0.6667, 0.2495], ["N", 0.3333, 1.0, 0.2495], ["N", 0.1667, 0.1667, 0.2495], ["N", 0.3333, 0.5, 0.2495], ["N", 0.5, 0.8333, 0.2495], ["N", 0.5, 0.3333, 0.2495], ["N", 0.6667, 0.6667, 0.2495], ["N", 0.8333, 1.0, 0.2495], ["N", 0.6667, 0.1667, 0.2495], ["N", 0.8333, 0.5, 0.2495], ["N", 0.0, 0.8333, 0.2495], ["N", 1.0, 0.3333, 0.2495], ["H", 0.3333, 1.0, 0.2726], ["H", 0.1667, 0.1667, 0.2726], ["H", 0.3333, 0.5, 0.2726], ["H", 0.5, 0.8333, 0.2726], ["H", 0.6667, 0.6667, 0.2726], ["H", 0.6667, 0.1667, 0.2726], ["H", 0.8333, 0.5, 0.2726], ["H", 0.0, 0.8333, 0.2726], ["H", 1.0, 0.3333, 0.2726], ["O", 0.4039, 0.8656, 0.8556], ["O", 0.3857, 0.5677, 0.9066], ["Ta", 0.5211, 0.1951, 0.9352], ["Ta", 0.5355, 0.6749, 0.9343], ["Sm", 0.1292, 0.6665, 0.7007], ["Sm", 0.938, 0.3877, 0.7882], ["O", 0.8272, 0.6731, 0.9622], ["Sm", 0.457, 0.4792, 0.8301], ["O", 0.212, 0.297, 0.8334], ["O", 0.5517, 0.0411, 0.7309], ["O", 0.1881, 0.8615, 0.7718], ["Ta", 0.3369, 0.486, 0.6976], ["O", 0.6849, 0.8192, 0.96], ["O", 0.6477, 0.1696, 0.908], ["O", 0.898, 0.7484, 0.7849], ["O", 0.6605, 0.3417, 0.6865], ["O", 0.5323, 0.853, 0.9148], ["O", 0.3973, 0.2924, 0.7949], ["O", 0.46, 0.8493, 0.7794], ["O", 0.1962, 0.5801, 0.8545], ["Ta", 0.7996, 0.5968, 0.8131], ["O", 0.4835, 0.515, 0.9592], ["O", 0.4936, 0.0141, 0.96], ["O", 0.1848, 0.3292, 0.6751], ["O", 0.6507, 0.6416, 0.809], ["O", 0.1546, 0.4772, 0.7193], ["O", 0.3647, 0.1779, 0.6772], ["O", 0.8198, 0.9361, 0.9066], ["O", 0.8602, 0.7076, 0.8481], ["O", 0.5066, 0.0231, 0.6756], ["Sm", 0.7602, 0.8511, 0.8489], ["O", 0.7004, 0.9099, 0.8084], ["O", 0.5718, 0.2898, 0.7421], ["Sm", 0.3211, 0.3332, 0.9226], ["O", 0.6791, 0.6639, 0.9141], ["O", 0.001, 0.4682, 0.6752], ["Sm", 0.5604, 0.9903, 0.8201], ["O", 0.1467, 0.319, 0.8959], ["O", 0.8217, 0.6791, 0.676], ["O", 0.7039, 0.6136, 0.7275], ["O", 0.4514, 0.0849, 0.7876], ["O", 0.9667, 0.9734, 0.6772], ["O", 0.0763, 0.0258, 0.8057], ["Ta", 0.7516, 0.477, 0.7266], ["Ta", 0.044, 0.234, 0.8597], ["Ta", 0.1989, 0.2119, 0.7928], ["O", 0.5501, 0.3513, 0.9133], ["O", 0.3065, 0.1849, 0.8827], ["O", 0.9989, 0.9682, 0.9584], ["O", 0.4232, 0.6332, 0.7323], ["O", 0.6839, 0.0078, 0.8656], ["O", 0.9797, 0.8884, 0.73], ["O", 0.5146, 0.1428, 0.8495], ["O", 0.1709, 0.3317, 0.9572], ["O", 0.943, 0.2886, 0.8335], ["Sm", 0.7635, 0.2932, 0.8591], ["O", 0.1706, 0.11, 0.756], ["O", 0.9376, 0.5946, 0.7262], ["Ta", 0.0531, 0.9095, 0.7698], ["O", 0.9642, 0.4867, 0.956], ["O", 0.8805, 0.4697, 0.8894], ["Ta", 0.8714, 0.8258, 0.9332], ["O", 0.319, 0.7951, 0.7261], ["Ta", 0.3419, 0.0461, 0.8707], ["Sm", 0.16, 0.1239, 0.7066], ["Ta", 0.3797, 0.9337, 0.7552], ["Sm", 0.5274, 0.8504, 0.7034], ["Ta", 0.4965, 0.1545, 0.7035], ["O", 0.9653, 0.0483, 0.8568], ["O", 0.2389, 0.7246, 0.9047], ["Ta", 0.2559, 0.506, 0.7598], ["O", 0.508, 0.6748, 0.8545], ["O", 0.1794, 0.8999, 0.8558], ["Sm", 0.7926, 0.5096, 0.9288], ["O", 0.7587, 0.4635, 0.7734], ["O", 0.8258, 0.1446, 0.9513], ["O", 0.7066, 0.8561, 0.7303], ["O", 0.7071, 0.2316, 0.8041], ["O", 0.3098, 0.3674, 0.7306], ["O", 0.1436, 0.5671, 0.7753], ["O", 0.667, 0.3191, 0.9615], ["Ta", 0.7206, 0.0385, 0.9071], ["O", 0.6785, 0.8276, 0.674], ["Ta", 0.3601, 0.6947, 0.8728], ["Ta", 0.9607, 0.3053, 0.7054], ["O", 0.9179, 0.5219, 0.8253], ["Sm", 0.0055, 0.3387, 0.9312], ["Ta", 0.5764, 0.2811, 0.7878], ["O", 0.1595, 0.8371, 0.6749], ["Ta", 0.8163, 0.8152, 0.701], ["O", 0.392, 0.5489, 0.7905], ["O", 0.3765, 0.7064, 0.9599], ["O", 0.9581, 0.7533, 0.9097], ["O", 0.8867, 0.2137, 0.8908], ["O", 0.6284, 0.4105, 0.8249], ["O", 0.3755, 0.008, 0.9116], ["Sm", 0.5984, 0.7495, 0.7731], ["O", 0.8591, 0.3284, 0.7366], ["O", 0.3407, 0.6572, 0.6762], ["O", 0.4855, 0.5003, 0.6755], ["O", 0.3311, 0.0562, 0.7268], ["Sm", 0.0412, 0.6751, 0.8677], ["O", 0.0084, 0.1835, 0.7216], ["O", 0.1194, 0.319, 0.7779], ["Ta", 0.3421, 0.8402, 0.9376], ["O", 0.3622, 0.189, 0.957], ["O", 0.2, 0.8267, 0.961], ["O", 0.8329, 0.1815, 0.6763]]}, "structure_after_r2scan": {"lattice_angstrom": [[9.567, 5.524, 0.0], [-9.567, 5.524, 0.0], [0.0, 0.0, 44.203]], "sites_fractional": [["Ga", 0.9992, 0.4915, 0.634], ["Ga", 0.1659, 0.8398, 0.634], ["Ga", 0.9921, 0.9926, 0.6343], ["Ga", 0.167, 0.3327, 0.6349], ["Ga", 0.3318, 0.6642, 0.635], ["Ga", 0.3404, 0.1679, 0.6351], ["Ga", 0.4985, 0.5008, 0.6352], ["Ga", 0.6677, 0.8305, 0.6318], ["Ga", 0.5017, 0.0038, 0.6329], ["Ga", 0.6694, 0.3374, 0.6394], ["Ga", 0.8333, 0.6662, 0.6346], ["Ga", 0.8341, 0.1668, 0.6351], ["N", 0.165, 0.6668, 0.6211], ["N", 0.3362, 0.0027, 0.6192], ["N", 0.167, 0.1622, 0.6225], ["N", 0.3318, 0.4986, 0.6197], ["N", 0.4996, 0.8338, 0.6206], ["N", 0.5053, 0.3365, 0.6216], ["N", 0.6652, 0.6623, 0.6193], ["N", 0.8316, 0.0007, 0.6194], ["N", 0.6697, 0.1735, 0.6213], ["N", 0.8329, 0.4977, 0.6218], ["N", 0.996, 0.8315, 0.6189], ["N", 0.0014, 0.3284, 0.6191], ["Ga", 0.1664, 0.6667, 0.5766], ["Ga", 0.3335, 0.0004, 0.5756], ["Ga", 0.1668, 0.1661, 0.5769], ["Ga", 0.3331, 0.4999, 0.576], ["Ga", 0.4994, 0.8332, 0.576], ["Ga", 0.5018, 0.3342, 0.5769], ["Ga", 0.6665, 0.6654, 0.5757], ["Ga", 0.8336, 0.0009, 0.5757], ["Ga", 0.6679, 0.1691, 0.5767], ["Ga", 0.8324, 0.4991, 0.5769], ["Ga", 0.9992, 0.8329, 0.5756], ["Ga", 0.0004, 0.3326, 0.5757], ["N", 0.0, 0.5, 0.5615], ["N", 0.1667, 0.8333, 0.5615], ["N", 0.0, 0.0, 0.5615], ["N", 0.1667, 0.3333, 0.5615], ["N", 0.3333, 0.6667, 0.5615], ["N", 0.3333, 0.1667, 0.5615], ["N", 0.5, 0.5, 0.5615], ["N", 0.6667, 0.8333, 0.5615], ["N", 0.5, 0.0, 0.5615], ["N", 0.6667, 0.3333, 0.5615], ["N", 0.8333, 0.6667, 0.5615], ["N", 0.8333, 0.1667, 0.5615], ["Ga", 0.0, 0.5, 0.5172], ["Ga", 0.1667, 0.8333, 0.5172], ["Ga", 0.0, 0.0, 0.5172], ["Ga", 0.1667, 0.3333, 0.5172], ["Ga", 0.3333, 0.6667, 0.5172], ["Ga", 0.3333, 0.1667, 0.5172], ["Ga", 0.5, 0.5, 0.5172], ["Ga", 0.6667, 0.8333, 0.5172], ["Ga", 0.5, 0.0, 0.5172], ["Ga", 0.6667, 0.3333, 0.5172], ["Ga", 0.8333, 0.6667, 0.5172], ["Ga", 0.8333, 0.1667, 0.5172], ["N", 0.1667, 0.6667, 0.5028], ["N", 0.3333, 1.0, 0.5028], ["N", 0.1667, 0.1667, 0.5028], ["N", 0.3333, 0.5, 0.5028], ["N", 0.5, 0.8333, 0.5028], ["N", 0.5, 0.3333, 0.5028], ["N", 0.6667, 0.6667, 0.5028], ["N", 0.8333, 1.0, 0.5028], ["N", 0.6667, 0.1667, 0.5028], ["N", 0.8333, 0.5, 0.5028], ["N", 0.0, 0.8333, 0.5028], ["N", 1.0, 0.3333, 0.5028], ["Ga", 0.1667, 0.6667, 0.4585], ["Ga", 0.3333, 1.0, 0.4585], ["Ga", 0.1667, 0.1667, 0.4585], ["Ga", 0.3333, 0.5, 0.4585], ["Ga", 0.5, 0.8333, 0.4585], ["Ga", 0.5, 0.3333, 0.4585], ["Ga", 0.6667, 0.6667, 0.4585], ["Ga", 0.8333, 1.0, 0.4585], ["Ga", 0.6667, 0.1667, 0.4585], ["Ga", 0.8333, 0.5, 0.4585], ["Ga", 0.0, 0.8333, 0.4585], ["Ga", 1.0, 0.3333, 0.4585], ["N", 0.0, 0.5, 0.444], ["N", 0.1667, 0.8333, 0.444], ["N", 0.0, 0.0, 0.444], ["N", 0.1667, 0.3333, 0.444], ["N", 0.3333, 0.6667, 0.444], ["N", 0.3333, 0.1667, 0.444], ["N", 0.5, 0.5, 0.444], ["N", 0.6667, 0.8333, 0.444], ["N", 0.5, 0.0, 0.444], ["N", 0.6667, 0.3333, 0.444], ["N", 0.8333, 0.6667, 0.444], ["N", 0.8333, 0.1667, 0.444], ["Ga", 0.0, 0.5, 0.3997], ["Ga", 0.1667, 0.8333, 0.3997], ["Ga", 0.0, 0.0, 0.3997], ["Ga", 0.1667, 0.3333, 0.3997], ["Ga", 0.3333, 0.6667, 0.3997], ["Ga", 0.3333, 0.1667, 0.3997], ["Ga", 0.5, 0.5, 0.3997], ["Ga", 0.6667, 0.8333, 0.3997], ["Ga", 0.5, 0.0, 0.3997], ["Ga", 0.6667, 0.3333, 0.3997], ["Ga", 0.8333, 0.6667, 0.3997], ["Ga", 0.8333, 0.1667, 0.3997], ["N", 0.1667, 0.6667, 0.3852], ["N", 0.3333, 1.0, 0.3852], ["N", 0.1667, 0.1667, 0.3852], ["N", 0.3333, 0.5, 0.3852], ["N", 0.5, 0.8333, 0.3852], ["N", 0.5, 0.3333, 0.3852], ["N", 0.6667, 0.6667, 0.3852], ["N", 0.8333, 1.0, 0.3852], ["N", 0.6667, 0.1667, 0.3852], ["N", 0.8333, 0.5, 0.3852], ["N", 0.0, 0.8333, 0.3852], ["N", 1.0, 0.3333, 0.3852], ["H", 0.3333, 1.0, 0.3622], ["H", 0.1667, 0.1667, 0.3622], ["H", 0.3333, 0.5, 0.3622], ["H", 0.5, 0.8333, 0.3622], ["H", 0.6667, 0.6667, 0.3622], ["H", 0.6667, 0.1667, 0.3622], ["H", 0.8333, 0.5, 0.3622], ["H", 0.0, 0.8333, 0.3622], ["H", 1.0, 0.3333, 0.3622], ["Ga", 0.9946, 0.5, 0.9976], ["Ga", 0.1673, 0.833, 0.0019], ["Ga", 0.0024, 0.0004, 0.9992], ["Ga", 0.1654, 0.3344, 0.9976], ["Ga", 0.3349, 0.6684, 0.0014], ["Ga", 0.3342, 0.1681, 0.9992], ["Ga", 0.4985, 0.5019, 0.001], ["Ga", 0.67, 0.8352, 0.0013], ["Ga", 0.5014, 0.0025, 0.0017], ["Ga", 0.6681, 0.3329, 0.0032], ["Ga", 0.8324, 0.6689, 0.0034], ["Ga", 0.8313, 0.1632, 0.9934], ["N", 0.1647, 0.6632, 0.0143], ["N", 0.3339, 0.0029, 0.0151], ["N", 0.168, 0.1684, 0.0132], ["N", 0.3304, 0.4996, 0.0146], ["N", 0.5029, 0.8363, 0.0152], ["N", 0.4996, 0.3351, 0.0146], ["N", 0.6638, 0.6667, 0.0161], ["N", 0.8369, 0.0041, 0.0132], ["N", 0.6713, 0.1658, 0.0143], ["N", 0.8327, 0.5015, 0.0155], ["N", 0.0026, 0.8354, 0.0153], ["N", 0.9955, 0.3309, 0.0117], ["Ga", 0.1657, 0.6651, 0.0585], ["Ga", 0.3336, 0.001, 0.059], ["Ga", 0.1669, 0.1673, 0.0578], ["Ga", 0.3321, 0.4993, 0.0586], ["Ga", 0.5006, 0.8338, 0.0591], ["Ga", 0.4994, 0.3335, 0.0588], ["Ga", 0.6657, 0.6665, 0.0595], ["Ga", 0.8343, 0.0021, 0.0577], ["Ga", 0.6687, 0.166, 0.0584], ["Ga", 0.8342, 0.5003, 0.0592], ["Ga", 0.0008, 0.8345, 0.0592], ["Ga", 0.9986, 0.3322, 0.0567], ["N", 0.0, 0.5, 0.0732], ["N", 0.1667, 0.8333, 0.0732], ["N", 0.0, 0.0, 0.0732], ["N", 0.1667, 0.3333, 0.0732], ["N", 0.3333, 0.6667, 0.0732], ["N", 0.3333, 0.1667, 0.0732], ["N", 0.5, 0.5, 0.0732], ["N", 0.6667, 0.8333, 0.0732], ["N", 0.5, 0.0, 0.0732], ["N", 0.6667, 0.3333, 0.0732], ["N", 0.8333, 0.6667, 0.0732], ["N", 0.8333, 0.1667, 0.0732], ["Ga", 0.0, 0.5, 0.1175], ["Ga", 0.1667, 0.8333, 0.1175], ["Ga", 0.0, 0.0, 0.1175], ["Ga", 0.1667, 0.3333, 0.1175], ["Ga", 0.3333, 0.6667, 0.1175], ["Ga", 0.3333, 0.1667, 0.1175], ["Ga", 0.5, 0.5, 0.1175], ["Ga", 0.6667, 0.8333, 0.1175], ["Ga", 0.5, 0.0, 0.1175], ["Ga", 0.6667, 0.3333, 0.1175], ["Ga", 0.8333, 0.6667, 0.1175], ["Ga", 0.8333, 0.1667, 0.1175], ["N", 0.1667, 0.6667, 0.132], ["N", 0.3333, 1.0, 0.132], ["N", 0.1667, 0.1667, 0.132], ["N", 0.3333, 0.5, 0.132], ["N", 0.5, 0.8333, 0.132], ["N", 0.5, 0.3333, 0.132], ["N", 0.6667, 0.6667, 0.132], ["N", 0.8333, 1.0, 0.132], ["N", 0.6667, 0.1667, 0.132], ["N", 0.8333, 0.5, 0.132], ["N", 0.0, 0.8333, 0.132], ["N", 1.0, 0.3333, 0.132], ["Ga", 0.1667, 0.6667, 0.1763], ["Ga", 0.3333, 1.0, 0.1763], ["Ga", 0.1667, 0.1667, 0.1763], ["Ga", 0.3333, 0.5, 0.1763], ["Ga", 0.5, 0.8333, 0.1763], ["Ga", 0.5, 0.3333, 0.1763], ["Ga", 0.6667, 0.6667, 0.1763], ["Ga", 0.8333, 1.0, 0.1763], ["Ga", 0.6667, 0.1667, 0.1763], ["Ga", 0.8333, 0.5, 0.1763], ["Ga", 0.0, 0.8333, 0.1763], ["Ga", 1.0, 0.3333, 0.1763], ["N", 0.0, 0.5, 0.1907], ["N", 0.1667, 0.8333, 0.1907], ["N", 0.0, 0.0, 0.1907], ["N", 0.1667, 0.3333, 0.1907], ["N", 0.3333, 0.6667, 0.1907], ["N", 0.3333, 0.1667, 0.1907], ["N", 0.5, 0.5, 0.1907], ["N", 0.6667, 0.8333, 0.1907], ["N", 0.5, 0.0, 0.1907], ["N", 0.6667, 0.3333, 0.1907], ["N", 0.8333, 0.6667, 0.1907], ["N", 0.8333, 0.1667, 0.1907], ["Ga", 0.0, 0.5, 0.235], ["Ga", 0.1667, 0.8333, 0.235], ["Ga", 0.0, 0.0, 0.235], ["Ga", 0.1667, 0.3333, 0.235], ["Ga", 0.3333, 0.6667, 0.235], ["Ga", 0.3333, 0.1667, 0.235], ["Ga", 0.5, 0.5, 0.235], ["Ga", 0.6667, 0.8333, 0.235], ["Ga", 0.5, 0.0, 0.235], ["Ga", 0.6667, 0.3333, 0.235], ["Ga", 0.8333, 0.6667, 0.235], ["Ga", 0.8333, 0.1667, 0.235], ["N", 0.1667, 0.6667, 0.2495], ["N", 0.3333, 1.0, 0.2495], ["N", 0.1667, 0.1667, 0.2495], ["N", 0.3333, 0.5, 0.2495], ["N", 0.5, 0.8333, 0.2495], ["N", 0.5, 0.3333, 0.2495], ["N", 0.6667, 0.6667, 0.2495], ["N", 0.8333, 1.0, 0.2495], ["N", 0.6667, 0.1667, 0.2495], ["N", 0.8333, 0.5, 0.2495], ["N", 0.0, 0.8333, 0.2495], ["N", 1.0, 0.3333, 0.2495], ["H", 0.3333, 1.0, 0.2726], ["H", 0.1667, 0.1667, 0.2726], ["H", 0.3333, 0.5, 0.2726], ["H", 0.5, 0.8333, 0.2726], ["H", 0.6667, 0.6667, 0.2726], ["H", 0.6667, 0.1667, 0.2726], ["H", 0.8333, 0.5, 0.2726], ["H", 0.0, 0.8333, 0.2726], ["H", 1.0, 0.3333, 0.2726], ["O", 0.3897, 0.8644, 0.8577], ["O", 0.3826, 0.5673, 0.9066], ["Ta", 0.5174, 0.1906, 0.9351], ["Ta", 0.534, 0.6789, 0.9342], ["Sm", 0.1209, 0.6724, 0.6975], ["Sm", 0.9314, 0.3785, 0.7856], ["O", 0.8247, 0.6787, 0.9624], ["Sm", 0.4365, 0.4622, 0.8318], ["O", 0.2023, 0.2891, 0.8245], ["O", 0.5355, 0.0242, 0.7324], ["O", 0.1741, 0.874, 0.7752], ["Ta", 0.3302, 0.4777, 0.7031], ["O", 0.6829, 0.8234, 0.9597], ["O", 0.645, 0.1684, 0.9075], ["O", 0.8826, 0.7556, 0.7861], ["O", 0.6616, 0.3376, 0.6857], ["O", 0.5255, 0.8486, 0.914], ["O", 0.4029, 0.3065, 0.7902], ["O", 0.4197, 0.8135, 0.7791], ["O", 0.1989, 0.5759, 0.8543], ["Ta", 0.7952, 0.5909, 0.813], ["O", 0.4838, 0.5187, 0.9592], ["O", 0.4926, 0.0132, 0.9596], ["O", 0.1703, 0.3306, 0.6773], ["O", 0.6412, 0.6267, 0.8123], ["O", 0.1634, 0.4883, 0.7226], ["O", 0.3749, 0.1785, 0.677], ["O", 0.8159, 0.933, 0.906], ["O", 0.8582, 0.6982, 0.8481], ["O", 0.517, 0.025, 0.6749], ["Sm", 0.7556, 0.8425, 0.8492], ["O", 0.6942, 0.8999, 0.8063], ["O", 0.5686, 0.2799, 0.7406], ["Sm", 0.3172, 0.3309, 0.9214], ["O", 0.6754, 0.6648, 0.9137], ["O", 0.0014, 0.4634, 0.6748], ["Sm", 0.5476, 0.9748, 0.8191], ["O", 0.1506, 0.3217, 0.8898], ["O", 0.8237, 0.6676, 0.6762], ["O", 0.6972, 0.6102, 0.7273], ["O", 0.4425, 0.0773, 0.786], ["O", 0.9569, 0.9643, 0.6759], ["O", 0.0381, 0.0736, 0.7928], ["Ta", 0.7456, 0.4722, 0.7252], ["Ta", 0.0493, 0.2252, 0.8544], ["Ta", 0.2075, 0.2518, 0.7792], ["O", 0.5449, 0.345, 0.9123], ["O", 0.3074, 0.1913, 0.8785], ["O", 0.9995, 0.9736, 0.9579], ["O", 0.435, 0.6343, 0.7317], ["O", 0.6768, 0.0053, 0.8649], ["O", 0.9771, 0.8872, 0.7297], ["O", 0.5053, 0.1383, 0.8471], ["O", 0.1661, 0.3357, 0.9562], ["O", 0.9362, 0.2743, 0.8313], ["Sm", 0.7593, 0.2898, 0.857], ["O", 0.196, 0.1048, 0.7541], ["O", 0.9306, 0.5884, 0.7266], ["Ta", 0.0373, 0.9247, 0.7704], ["O", 0.9603, 0.4923, 0.957], ["O", 0.8935, 0.4636, 0.8915], ["Ta", 0.8713, 0.8295, 0.9332], ["O", 0.2888, 0.7589, 0.7324], ["Ta", 0.3374, 0.045, 0.8692], ["Sm", 0.1607, 0.1058, 0.7042], ["Ta", 0.3541, 0.9264, 0.7564], ["Sm", 0.5234, 0.8429, 0.7037], ["Ta", 0.4994, 0.1467, 0.7036], ["O", 0.9714, 0.039, 0.8549], ["O", 0.2316, 0.7167, 0.9058], ["Ta", 0.2639, 0.5891, 0.7634], ["O", 0.5034, 0.6789, 0.8542], ["O", 0.1749, 0.9083, 0.8527], ["Sm", 0.7853, 0.5098, 0.9282], ["O", 0.7465, 0.4599, 0.7723], ["O", 0.8264, 0.151, 0.9502], ["O", 0.7156, 0.8597, 0.7291], ["O", 0.6971, 0.221, 0.8019], ["O", 0.3092, 0.3455, 0.7319], ["O", 0.1221, 0.5985, 0.7812], ["O", 0.6611, 0.3155, 0.9616], ["Ta", 0.7253, 0.0441, 0.9061], ["O", 0.675, 0.815, 0.6732], ["Ta", 0.3584, 0.694, 0.8738], ["Ta", 0.9717, 0.3024, 0.7053], ["O", 0.9021, 0.5051, 0.826], ["Sm", 0.0074, 0.3563, 0.9267], ["Ta", 0.5697, 0.278, 0.7873], ["O", 0.1617, 0.8624, 0.674], ["Ta", 0.8137, 0.8095, 0.7001], ["O", 0.3811, 0.5569, 0.7905], ["O", 0.3744, 0.7076, 0.96], ["O", 0.9562, 0.757, 0.9092], ["O", 0.8863, 0.2028, 0.8887], ["O", 0.6252, 0.4001, 0.8246], ["O", 0.3673, 0.0076, 0.9111], ["Sm", 0.6111, 0.7317, 0.7718], ["O", 0.8572, 0.3236, 0.7336], ["O", 0.3332, 0.6599, 0.6768], ["O", 0.4672, 0.4925, 0.6762], ["O", 0.3203, 0.0253, 0.7226], ["Sm", 0.0447, 0.6736, 0.867], ["O", 0.0148, 0.1814, 0.7242], ["O", 0.1333, 0.3711, 0.7728], ["Ta", 0.3393, 0.8405, 0.9372], ["O", 0.3596, 0.1852, 0.957], ["O", 0.1993, 0.8288, 0.961], ["O", 0.8463, 0.1767, 0.6762]]}, "definitions": "The barrier for holes is the channel's valence edge less the insulator's, and that for electrons is the insulator's conduction edge less the channel's. By our own rule, the glass's valence edge passes over one filled level for every 20 anions, which in oxides usually puts it 0.2 to 0.7 eV under the highest, and with nitrogen can put it further. Its conduction edge passes over up to as many empty levels that are spread over fewer than ten atoms.", "run_times": ["r²SCAN and HSE06 on the channel's crystal in our DFT code (4 atoms): 11 s on 16 vCPUs (Intel Xeon).", "melt, quench and vibrations of the glass with PET-MAD, 6 runs (93 atoms): 1,441 to 2,507 s each on 4 vCPUs (AMD EPYC).", "r²SCAN relaxation of the glass in our DFT code, 6 runs (93 atoms): 214 to 911 s each on 16 vCPUs (Intel Xeon).", "levels of the glass in our DFT code, once with HSE06 and twice with dielectric-dependent PBE0, 6 runs (93 atoms): 222 to 548 s each on 16 vCPUs (AMD EPYC, Intel Xeon).", "melt and quench of the insulator on the channel with PET-MAD, 10 runs (276 atoms): 1,202 to 2,524 s each on 16 vCPUs (AMD EPYC).", "r²SCAN relaxation of the stack in our DFT code, 10 runs (366 atoms): 435 to 1,155 s each on 16 vCPUs (Intel Xeon)."]}